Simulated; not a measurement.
{"film": "amorphous GeSe₂", "gas": "H₂", "method": "Plane-wave PAW DFT in VASP 6.6.1, at Γ, in fixed periodic cells with one neutral molecule or atom of the gas. The learned potential PET-MAD-S 1.6, with D3, proposed the sites and paths, and chose the optimiser's steps. Any structure here was then relaxed on r²SCAN+rVV10's own forces, with a cutoff of 400 eV and VASP's standard PAW datasets for most non-metals. Those settings also gave the vibrations, and leave multiple bonds such as N₂'s about 1% too long. Energies are single points at those structures, with more accurate datasets and a cutoff of 600 eV, in r²SCAN+rVV10, rev-vdW-DF2, PBE0-D3(BJ) and r²SCAN. The last lacks long-range dispersion, and any of them may prefer another site or path than the first's. Spin is assumed to be absent. Energies have no zero-point or thermal term, unless they say so.", "cells": "The film is modelled by 6 periodic cells, with no surface, which were chosen from 10 for a low energy and a wide gap. First a learned NEP potential quenched them from the melt at a median of about 0.5 K/ps under 0.3 GPa, and the learned PET-MAD-S 1.6 annealed those. r²SCAN, in an earlier build of our DFT code, then aged each by keeping whichever of over 100 local disturbances lowered it, and r²SCAN+rVV10 relaxed it to zero stress. This case tried 5 of them, with their atoms relaxed again in VASP.", "check_against_measurements": "This case has no verdict of its own. r²SCAN+rVV10's medians, with zero-point energy, were compared with measurements by marks that were set beforehand. Plain, melt-quenched amorphous SiO₂ passes, against silica glass. For He, Ne, H₂, O₂, Ar and N₂ the barriers to diffusion are off by 0.11 eV (14%) on average, and the permeabilities, at 200 to 1,000 °C, by a factor of 5. With Kr too, the permeabilities' activation energies are off by 0.16 eV (19%). Ar's barriers are too high, and O₂'s and N₂'s too low. SiO₂ of ordinary density that was built by bond switching is too open: its permeabilities are about 30 times too high, and their activation energies just miss their mark of 25%. A looser set of four barriers to diffusion, whose real films may differ from these cells, is off by 44%, and misses its mark of 35%. He's in amorphous ZrSiO₄ is within 1%, and water's is too low by under 10% in SiO₂ and by about a quarter in porous SiCOH, but H₂'s in hydrogenated carbon is six times too high. Against membranes that probably have pores or defects, with no mark, the activation energies of He and H₂ in SiC:H are six to eight times too high, and in the most methylated SiCOH, He's is about 20% too high and CO₂'s a third of the measured one. So a deposited film may pass a gas far more easily than these cells do.", "known_errors": "These are of the barrier to permeation in r²SCAN+rVV10, with percentages of the values' mean size. A case's cells scatter by 0.42 eV (37%) on average, as a standard deviation, so a median of five is itself rough. In cells of 22 films, nearly all of light elements, eight k-points or single points in a second code (our DFT code) each moved it by under 0.01 eV (under 1%) on average. Relaxing at the final settings moved it by 0.02 eV (1%), mostly through one cell that fell by a fifth. In the learned potential, eight copies of the cell with one molecule lowered it by 0.04 eV (3%) on average, and by up to 0.12 eV, in the 20 that converged. A harder search from another seed gave the same value, to 0.03 eV, in 24 of 28 cells, a lower one in two, a higher one in one, and no path in one. ", "film_alone": {"atoms_in_a_cell": {"Ge": 34, "Se": 68}, "density_g_per_cm3": 4.17, "median_gap_at_Γ_eV": {"r²SCAN+rVV10": 1.17, "rev-vdW-DF2": 0.94, "PBE0-D3(BJ)": 2.36, "r²SCAN": 1.17}}, "definitions": "A cell's path is the lowest that was found on which the gas can go on without end, in any one direction, through the periodic film. A window is a narrow place between two voids, and a top is a maximum of the energy along a path. The barrier to permeation is the highest top's energy minus the free gas's, and is negative where the whole path lies below that. The barrier to diffusion is that top's energy minus the cell's lowest site's, for a gas that has come to equilibrium among the sites. The gas has to stay whole, with no new covalent bond, though it may bind to a metal's ion, and H₂O, NH₃, HF and H₂ to any cation. Nothing here includes pinholes, cracks, grain boundaries, pores wider than a cell or transport after a reaction, any of which can carry far more in a real film. The potential searched the windows, dropping any hop in which the gas reacts, and it alone shows that a path joins up. DFT converged those of its tops that could be the highest, and their rivals, and then relaxed to both sides of the highest. A ring is a loop of the film's bonds at that top. The gas is followed in straight lines from the top to the minima on both sides, and may cross the smallest ring well before or after the top, which counts only if that ring is still whole. A larger ring is also named if one was found around the gas at the top. A top's lowest vibration is taken for the one along the path, and is left out. The gas's vibrations are harmonic, with the film held. One whose force constant is negative or under 0.05 eV/Å² is listed as soft, and is raised to that wherever it's used. The film's strain energy is that of its atoms as they stand, with the gas taken away, minus the relaxed film's. Two of the film's atoms count as bonded up to 0.33 Å beyond their covalent radii's sum, but not a metal to a metal, Si or Ge, nor two cations that only share an edge. A bond is listed as broken or made only if their distance also changes by more than 0.5 Å.", "cells_with_a_value": 5, "median_barrier_to_permeation_eV": {"r²SCAN+rVV10": 0.3, "rev-vdW-DF2": 0.32, "PBE0-D3(BJ)": 0.22, "r²SCAN": 0.38}, "methods_with_dispersion_agree_on_that": {"on_the_sign": true, "spread_eV": 0.1, "as_a_percent_of_r²SCAN+rVV10's": 33}, "median_barrier_to_diffusion_eV": {"r²SCAN+rVV10": 0.42, "rev-vdW-DF2": 0.47, "PBE0-D3(BJ)": 0.37, "r²SCAN": 0.42}, "r²SCAN+rVV10's_medians_with_the_gas's_zero-point_energy_eV": {"permeation": 0.38, "diffusion": 0.46}, "rough_permeability": {"about": "By transition-state theory at each cell's highest top alone: (kT/h) × (q_top/q_gas) × exp(−E/kT) × L²/(3V) ÷ RT. E is the barrier to permeation with no zero-point energy, L the path's repeat and V the cell's volume. q_top is the partition function of the gas's vibrations there, less the lowest, and q_gas the free ideal gas's in a unit volume, both from the bottoms of their wells. Every method takes r²SCAN+rVV10's vibrations. For a dilute gas, the flux through a film is this times the difference in pressure, divided by the thickness. It leaves out other paths and tops, tunnelling, the film's own motion and any change in the film on heating. It's therefore uncertain by a power of ten at best, and by many where the barrier is high, the film is cold or the cells differ.", "median_log10_of_mol_per_m_s_Pa": {"25 °C": {"r²SCAN+rVV10": -19.0, "rev-vdW-DF2": -19.3, "PBE0-D3(BJ)": -17.5, "r²SCAN": -20.3}, "200 °C": {"r²SCAN+rVV10": -16.5, "rev-vdW-DF2": -16.9, "PBE0-D3(BJ)": -15.6, "r²SCAN": -17.4}, "400 °C": {"r²SCAN+rVV10": -15.2, "rev-vdW-DF2": -15.5, "PBE0-D3(BJ)": -14.5, "r²SCAN": -15.8}}, "r²SCAN+rVV10's_in_each_cell": {"25 °C": [-21.2, -19.0, -17.9, -19.0, -17.0], "200 °C": [-18.1, -16.7, -16.1, -16.5, -15.4], "400 °C": [-16.5, -15.5, -15.1, -15.2, -14.6]}}, "by_cell": {"cell 1": {"search": "The potential tried 84 windows and relaxed 77 hops among 62 sites, in 50,199 force calls. The path repeats after 14.9 Å. DFT was run at 3 of its 8 tops, and at 5 of rival paths.", "highest_top": {"energy_above_the_free_gas_eV": {"r²SCAN+rVV10": 0.42, "rev-vdW-DF2": 0.36, "PBE0-D3(BJ)": 0.32, "r²SCAN": 0.5}, "r²SCAN+rVV10": {"it_is": "a converged saddle", "zero-point_energy_above_the_free_gas's_eV": 0.09, "gas's_wavenumbers_per_cm": [290, 300, 370, 620, 4260], "gas's_bonds_Å": [0.749], "nearest_contacts_Å": "H···Se 2.49, H···Se 2.52, H···Ge 2.83, H···Se 2.84, H···Ge 3.04, H···Se 3.67", "gas's_Bader_charge": -0.03, "from_its_centre_to_the_untouched_film's_nearest_atom_Å": 2.29, "film's_largest_move_Å": "Se 0.44", "film's_strain_energy_eV": 0.19, "film's_bonds_changed": "none", "gas's_atoms_from_its_centre_Å": "H -0.13 -0.17 0.31; H 0.13 0.17 -0.31", "film's_atoms_within_4_Å_of_that_centre": "Se 0.38 -2.53 0.92; Se 0.99 2.13 1.56; Se -0.22 2.01 -2.00; Ge -2.37 0.66 -1.53; Ge -0.64 3.08 0.09; Se -2.75 -2.63 -0.46; Se -2.86 2.55 0.88; Se 3.45 1.61 -1.20"}}, "barrier_to_diffusion_eV": {"r²SCAN+rVV10": 0.54, "rev-vdW-DF2": 0.49, "PBE0-D3(BJ)": 0.48, "r²SCAN": 0.54}, "the_step_across_that_top_in_r²SCAN+rVV10": {"gas's_move_Å": 4.5, "film's_largest_move_Å": 0.3, "smallest_ring_found_that_the_gas_passes_through": "Ge₉Se₁₀", "top_above_the_minima_on_its_two_sides,_at_the_relaxations'_settings_eV": [0.26, 0.33]}}, "cell 2": {"search": "The potential tried 74 windows and relaxed 63 hops among 54 sites, in 35,156 force calls. The path repeats after 14.8 Å. DFT was run at 6 of its 10 tops, and at 5 of rival paths.", "highest_top": {"energy_above_the_free_gas_eV": {"r²SCAN+rVV10": 0.3, "rev-vdW-DF2": 0.32, "PBE0-D3(BJ)": 0.22, "r²SCAN": 0.38}, "r²SCAN+rVV10": {"it_is": "a converged saddle", "zero-point_energy_above_the_free_gas's_eV": 0.09, "gas's_wavenumbers_per_cm": [140, 370, 420, 560, 4340], "gas's_bonds_Å": [0.746], "nearest_contacts_Å": "H···Se 2.77, H···Ge 2.87, H···Se 2.89, H···Se 2.92, H···Se 2.96, H···Se 3.11", "gas's_Bader_charge": -0.03, "from_its_centre_to_the_untouched_film's_nearest_atom_Å": 2.59, "film's_largest_move_Å": "Se 0.38", "film's_strain_energy_eV": 0.11, "film's_bonds_changed": "none", "gas's_atoms_from_its_centre_Å": "H -0.23 -0.13 -0.26; H 0.23 0.13 0.26", "film's_atoms_within_4_Å_of_that_centre": "Se -2.12 0.32 1.72; Ge 2.06 -1.98 -0.44; Se 0.33 -2.69 1.04; Se 1.55 -0.74 -2.45; Se 0.06 3.06 -0.12; Se 3.29 -0.26 0.66; Ge -2.04 2.58 0.93; Ge 3.36 0.53 -1.59"}}, "barrier_to_diffusion_eV": {"r²SCAN+rVV10": 0.42, "rev-vdW-DF2": 0.47, "PBE0-D3(BJ)": 0.37, "r²SCAN": 0.42}, "the_step_across_that_top_in_r²SCAN+rVV10": {"gas's_move_Å": 4.5, "film's_largest_move_Å": 0.5, "smallest_ring_found_that_the_gas_passes_through": "our search found none, but can miss a large one", "top_above_the_minima_on_its_two_sides,_at_the_relaxations'_settings_eV": [0.34, 0.27]}}, "cell 3": {"search": "The potential tried 74 windows and relaxed 62 hops among 59 sites, in 32,568 force calls. The path repeats after 14.5 Å. DFT was run at 2 of its 4 tops, and at 6 of rival paths.", "highest_top": {"energy_above_the_free_gas_eV": {"r²SCAN+rVV10": 0.23, "rev-vdW-DF2": 0.25, "PBE0-D3(BJ)": 0.14, "r²SCAN": 0.3}, "r²SCAN+rVV10": {"it_is": "a converged saddle", "zero-point_energy_above_the_free_gas's_eV": 0.09, "gas's_wavenumbers_per_cm": [230, 330, 350, 590, 4320], "gas's_bonds_Å": [0.747], "nearest_contacts_Å": "H···Se 2.60, H···Se 2.69, H···Se 2.78, H···Se 2.91, H···Ge 3.45, H···Se 3.57", "gas's_Bader_charge": -0.03, "from_its_centre_to_the_untouched_film's_nearest_atom_Å": 2.54, "film's_largest_move_Å": "Se 0.29", "film's_strain_energy_eV": 0.07, "film's_bonds_changed": "none", "gas's_atoms_from_its_centre_Å": "H 0.15 -0.15 -0.31; H -0.15 0.15 0.31", "film's_atoms_within_4_Å_of_that_centre": "Se -0.93 -2.50 0.43; Se 0.55 2.57 0.96; Se 0.95 1.49 -2.41; Se 1.46 -1.61 -2.46; Ge -0.03 3.24 -1.23; Se -0.24 -1.22 3.61; Se 3.07 -1.73 1.49"}}, "barrier_to_diffusion_eV": {"r²SCAN+rVV10": 0.33, "rev-vdW-DF2": 0.37, "PBE0-D3(BJ)": 0.28, "r²SCAN": 0.32}, "the_step_across_that_top_in_r²SCAN+rVV10": {"gas's_move_Å": 3.8, "film's_largest_move_Å": 0.4, "smallest_ring_found_that_the_gas_passes_through": "Ge₁₁Se₁₁", "top_above_the_minima_on_its_two_sides,_at_the_relaxations'_settings_eV": [0.08, 0.31]}}, "cell 4": {"search": "The potential tried 74 windows and relaxed 58 hops among 53 sites, in 38,640 force calls. The path repeats after 19.5 Å. DFT was run at 4 of its 8 tops, and at 2 of rival paths.", "highest_top": {"energy_above_the_free_gas_eV": {"r²SCAN+rVV10": 0.33, "rev-vdW-DF2": 0.37, "PBE0-D3(BJ)": 0.24, "r²SCAN": 0.42}, "r²SCAN+rVV10": {"it_is": "a converged saddle", "zero-point_energy_above_the_free_gas's_eV": 0.08, "gas's_wavenumbers_per_cm": [120, 260, 390, 540, 4320], "gas's_bonds_Å": [0.746], "nearest_contacts_Å": "H···Se 2.72, H···Se 2.76, H···Se 2.76, H···Se 2.83, H···Se 2.92, H···Ge 3.05", "gas's_Bader_charge": -0.02, "from_its_centre_to_the_untouched_film's_nearest_atom_Å": 2.21, "film's_largest_move_Å": "Se 0.77", "film's_strain_energy_eV": 0.17, "film's_bonds_changed": "none", "gas's_atoms_from_its_centre_Å": "H -0.34 0.15 -0.01; H 0.34 -0.15 0.01", "film's_atoms_within_4_Å_of_that_centre": "Se 1.55 2.33 0.02; Se 1.20 -0.82 2.50; Se 0.05 -0.49 -2.87; Se -2.34 -0.78 1.64; Se 2.26 -0.44 -2.05; Ge 1.49 1.55 2.27; Ge -1.92 0.90 3.26"}}, "barrier_to_diffusion_eV": {"r²SCAN+rVV10": 0.44, "rev-vdW-DF2": 0.49, "PBE0-D3(BJ)": 0.39, "r²SCAN": 0.44}, "the_step_across_that_top_in_r²SCAN+rVV10": {"gas's_move_Å": 4.4, "film's_largest_move_Å": 0.5, "smallest_ring_found_that_the_gas_passes_through": "Ge₁₃Se₁₃", "top_above_the_minima_on_its_two_sides,_at_the_relaxations'_settings_eV": [0.29, 0.24]}}, "cell 5": {"search": "The potential tried 73 windows and relaxed 46 hops among 46 sites, in 26,111 force calls. The path repeats after 14.8 Å. DFT was run at 1 of its 9 tops, and at 0 of rival paths.", "highest_top": {"energy_above_the_free_gas_eV": {"r²SCAN+rVV10": 0.19, "rev-vdW-DF2": 0.14, "PBE0-D3(BJ)": 0.12, "r²SCAN": 0.27}, "r²SCAN+rVV10": {"it_is": "a converged saddle", "zero-point_energy_above_the_free_gas's_eV": 0.08, "gas's_wavenumbers_per_cm": [220, 280, 350, 520, 4280], "gas's_bonds_Å": [0.749], "nearest_contacts_Å": "H···Se 2.54, H···Se 2.65, H···Se 2.87, H···Ge 3.48, H···Ge 3.49, H···Se 3.54", "gas's_Bader_charge": -0.03, "from_its_centre_to_the_untouched_film's_nearest_atom_Å": 2.5, "film's_largest_move_Å": "Se 0.40", "film's_strain_energy_eV": 0.1, "film's_bonds_changed": "none", "gas's_atoms_from_its_centre_Å": "H -0.31 0.11 -0.17; H 0.31 -0.11 0.17", "film's_atoms_within_4_Å_of_that_centre": "Se -0.04 1.75 -2.10; Se -1.88 -1.81 1.28; Se 2.03 -1.34 1.77; Ge 2.28 1.23 -2.37; Se 0.14 1.08 3.50; Ge 3.75 -0.60 0.35; Se 3.43 1.67 -0.32; Se -3.91 0.51 -0.68"}}, "barrier_to_diffusion_eV": {"r²SCAN+rVV10": 0.3, "rev-vdW-DF2": 0.27, "PBE0-D3(BJ)": 0.27, "r²SCAN": 0.3}, "the_step_across_that_top_in_r²SCAN+rVV10": {"gas's_move_Å": 6.5, "film's_largest_move_Å": 0.1, "smallest_ring_found_that_the_gas_passes_through": "Ge₁₀Se₁₀", "top_above_the_minima_on_its_two_sides,_at_the_relaxations'_settings_eV": [0.3, 0.26]}}}, "run_times": ["r²SCAN+rVV10 relaxation and vibrations of the free gas, in VASP (2 atoms): 198 s on 16 vCPUs (AMD EPYC).", "single points in r²SCAN+rVV10, then rev-vdW-DF2, then r²SCAN, then PBE0-D3(BJ), in VASP, 16 runs (2 to 104 atoms): 162 to 15,518 s each on 16 vCPUs (AMD EPYC, Intel Xeon).", "r²SCAN+rVV10 relaxation of the film alone, in VASP, 10 runs (102 atoms): 632 to 3,314 s each on 16 vCPUs (AMD EPYC, Intel Xeon).", "the search for sites and paths with the learned potential PET-MAD-S 1.6, 5 runs (104 atoms): 3,107 to 7,593 s each on 16 vCPUs (AMD EPYC).", "r²SCAN+rVV10 relaxation of the gas at a site, in VASP, 20 runs (104 atoms): 528 to 2,265 s each on 16 vCPUs (AMD EPYC, Intel Xeon).", "r²SCAN+rVV10 search for the saddle at a top, in VASP, 34 runs (104 atoms): 1,243 to 3,472 s each on 16 vCPUs (AMD EPYC, Intel Xeon).", "r²SCAN+rVV10 relaxations from both sides of the highest top, in VASP, 5 runs (104 atoms): 2,446 to 6,452 s each on 16 vCPUs (AMD EPYC, Intel Xeon).", "single points in r²SCAN+rVV10, in VASP, 10 runs (102 atoms): 671 to 1,591 s each on 16 vCPUs (AMD EPYC, Intel Xeon).", "r²SCAN+rVV10 vibrations of the gas in the held film, in VASP, 10 runs (104 atoms): 1,436 to 2,892 s each on 16 vCPUs (AMD EPYC, Intel Xeon)."]}